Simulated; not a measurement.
{"formula": "PdPt14Al", "space_group": "Amm2", "property": "electric field gradients and quadrupole couplings", "method": {"name": "r²SCAN", "program": "our DFT code", "known_error": "These runs use's own PAW data, which differ from the ground state's."}, "notes": ["The gradients are for atoms at rest. Vzz is the tensor's principal value of largest size. A coupling is the size of eQVzz/h, for the isotope's tabulated quadrupole moment Q (Stone, IAEA, INDC(NDS)-0833, 2021). A site's number counts its element's sites in the structure's order.", "Spin–orbit coupling is left out, which can move the gradients at and beside Pt. In our tests it moved some heavy elements' by next to nothing, and Bi's in Bi₂Se₃ by over half."], "caution": "Some of these results are doubtful; see the notes after them.", "values": {"sites": {"Pd": {"Vzz_1e21_V_per_m2": 2.68, "asymmetry": 0.06, "isotope": "105Pd", "quadrupole_coupling_size_MHz": 42.8, "highest_NQR_line_MHz": 12.8}, "Pt1": {"Vzz_1e21_V_per_m2": -6.64, "asymmetry": 0.16, "Vzz_axis": "along a"}, "Pt2": {"Vzz_1e21_V_per_m2": -3.08, "asymmetry": 0.86, "Vzz_axis": "along a"}, "Pt3": {"Vzz_1e21_V_per_m2": -1.5, "asymmetry": 0.37, "Vzz_axis": "along a"}, "Pt4": {"Vzz_1e21_V_per_m2": -3.63, "asymmetry": 0.2, "Vzz_axis": "along a"}, "Pt5": {"Vzz_1e21_V_per_m2": 3.49, "asymmetry": 0.59, "Vzz_axis": "towards a neighbouring Al"}, "Pt6": {"Vzz_1e21_V_per_m2": 1.94, "asymmetry": 0.73, "Vzz_axis": "at 18° to its shortest bond (to Pt)"}, "Pt7": {"Vzz_1e21_V_per_m2": -2.6, "asymmetry": 0.14, "Vzz_axis": "at 47° to its shortest bond (to Pt)"}, "Al": {"Vzz_1e21_V_per_m2": -0.52, "asymmetry": 0.76, "isotope": "27Al", "quadrupole_coupling_size_MHz": 1.84, "highest_NQR_line_MHz": 0.506}}}, "structure": {"cell": {"a": 9.229, "b": 5.504, "c": 9.563}, "sites": [["Pd", "2a", 0, 0, 0], ["Pt", "2b", 0.5, 0, 0.1781], ["Pt", "2b", 0.5, 0, 0.677], ["Pt", "4c", 0.2411, 0, 0.3421], ["Pt", "4c", 0.2499, 0, 0.8399], ["Pt", "4d", 0, 0.2478, 0.7511], ["Pt", "4e", 0.5, 0.2495, 0.4277], ["Pt", "8f", 0.2443, 0.2486, 0.5895], ["Al", "2a", 0, 0, 0.5053]], "relaxed_in": "r²SCAN", "starting_structure": "a calculated one from the Alexandria database"}, "ground_state": {"method": "r²SCAN", "program": "our DFT code", "energy_above_hull_meV_per_atom": 45, "magnetic_order": "none"}, "notes_on_the_results": {"notes": ["At Pt2, a coarser mesh of k-points changes the gradient by 5%.", "At Pt3, a coarser mesh of k-points changes the gradient by 11%.", "At Pt4, a coarser mesh of k-points changes the gradient by 5%.", "At Pt5, a coarser mesh of k-points changes the gradient by 6%.", "At Pt6, a coarser mesh of k-points changes the gradient by 6%.", "At Pt7, a coarser mesh of k-points changes the gradient by 7%.", "By Löwdin's projections in our DFT code, Pt1's d orbitals hold 9.00 electrons, and dxy + dx²−y² − (dxz + dyz)/2 − dz² is −0.18, with z along the axis of Vzz; Pt4's d orbitals hold 8.95 electrons, and dxy + dx²−y² − (dxz + dyz)/2 − dz² is −0.10, with z along the axis of Vzz; Pt5's d orbitals hold 8.97 electrons, and dxy + dx²−y² − (dxz + dyz)/2 − dz² is −0.04, with z along the axis of Vzz. These counts move charge from anions to cations, so they compare only between sites with like neighbours, and to about 0.03 electron. A positive imbalance makes Vzz more positive, but uneven p orbitals, which aren't counted, often outweigh it.", "The gradient at Pd, Pt1, Pt2, Pt3, Pt4, Pt5, Pt6 and Pt7 is what is left of large parts that cancel. In our repeats of gradients over 0.3 × 10²¹ V/m² that passed our other checks, our DFT code's and VASP's sizes differed by over a quarter at 3 of 36 sites of Pd.", "At Pd and Al, a coarser mesh of k-points may change the gradient by up to a quarter, or by 0.04 × 10²¹ V/m² where it is small.", "We haven't compared a gradient at Pt1, Pt2, Pt3, Pt4, Pt5, Pt6 and Pt7 with measurement, so the known error doesn't cover it.", "Where the asymmetry is near 1, Vzz's sign and axis say little."]}, "run_times": {"this_property": ["Our DFT code, r²SCAN single point with electric field gradients (16 atoms, 768 k-points): 4.5 min on 4 vCPUs (Intel Xeon).", "Our DFT code, r²SCAN single point with electric field gradients on a coarser k-mesh as a check (16 atoms, 384 k-points): 1.7 min on 4 vCPUs (Intel Xeon).", "Our DFT code, r²SCAN single point (16 atoms, 1,008 k-points): 1.9 min on 16 vCPUs (Intel Xeon).", "Together these used 56 vCPU-minutes."]}}